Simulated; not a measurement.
{"formula": "Ca4Nb2O9", "space_group": "P2_1/c", "property": "vacancy", "of": {"defect": "Nb vacancy", "site": ["Nb", "4e", 0.1768, 0.5103, 0.3371], "charge": 0}, "method": {"name": "r²SCAN supercell, relaxed in a fixed cell", "program": "dft", "known_error": "In 25 pure metals the vacancy's energy was 0.3 eV from the measured one on average and up to 1.1 eV off, and five vacancies other than O's in compounds with a gap were 0.2 to 1.1 eV too low; no alloy or metallic compound was checked, and of magnetic compounds only two oxides, whose O vacancies were 0.3 and 0.9 eV too high."}, "notes": ["It is in a supercell of 120 atoms that repeats every 11.0 Å.", "In the compound the chemical potential of Nb is at most its element's, and wherever it is lower, the vacancy costs less by as much.", "Only the neutral defect was calculated, though in a crystal with a gap a charged one may cost less.", "An element's sites are numbered in the order in which the structure lists them.", "The remaining notes are on the crystal's structure and ground state.", "In a wide-gap oxide of Ti, V, Nb, Ta, Mo or W, the gap in r²SCAN is typically 0 to 15% below the measured edge of absorption, by our tests."], "caution": "Some of these results are doubtful; see the notes after them.", "values": {"formation_energy_with_its_atom_put_in_its_element_eV": 14.44, "the_same_with_no_atom_moved_eV": 18.95, "element_as": "bcc Nb (space group Im-3m)", "change_of_net_moment_muB": 1.0}, "structure": {"cell": {"a": 9.82, "b": 5.522, "c": 17.049, "beta": 123.98}, "sites": [["Ca", "2a", 0, 0, 0], ["Ca", "2d", 0.5, 0, 0.5], ["Ca", "4e", 0.0449, 0.0204, 0.3917], ["Ca", "4e", 0.2865, 0.5022, 0.7705], ["Ca", "4e", 0.3776, 0.0165, 0.0738], ["Nb", "4e", 0.1768, 0.5103, 0.3371], ["Nb", "4e", 0.3301, 0.5082, 0.1621], ["O", "4e", 0.0474, 0.7005, 0.7502], ["O", "4e", 0.1244, 0.616, 0.4246], ["O", "4e", 0.1714, 0.1699, 0.5515], ["O", "4e", 0.1995, 0.7019, 0.6291], ["O", "4e", 0.2232, 0.0926, 0.7342], ["O", "4e", 0.2636, 0.2096, 0.4026], ["O", "4e", 0.3798, 0.6778, 0.3989], ["O", "4e", 0.4435, 0.6183, 0.1066], ["O", "4e", 0.479, 0.2133, 0.2175]], "relaxed_in": "r²SCAN", "starting_structure": "a calculated one from the Materials Project"}, "ground_state": {"method": "r²SCAN", "program": "dft", "energy_above_hull_meV_per_atom": 0, "magnetic_order": "none"}, "notes_on_the_results": {"notes": ["Of the sites that DFT relaxed, the cheapest is Nb1.", "Relaxing moves the nearest atoms: 6 O by between 0.88 Å inwards and 0.28 Å outwards. That counts only the distance from the site, and the whole move is up to 1.65 Å. The distances that shorten by 0.4 Å or more, to under 3.6 Å, are 2 O–O from 2.80 to 1.35 Å, 2 Ca–O from 3.46 to 3.04 Å, 1 Ca–O from 4.78 to 3.44 Å, 1 Ca–O from 4.92 to 3.45 Å, 1 Ca–O from 4.51 to 3.57 Å, 1 O–O from 2.80 to 2.24 Å and 2 more, which may include new bonds. One further Ca atom moves by 0.7 Å.", "The crystal's gap in r²SCAN is 3.90 eV, and the vacancy leaves 1.0 empty states in it, about 0.8 eV above the valence band. Its filled levels lie up to about 0.2 eV above the valence band.", "Many real oxides, nitrides and halides trap a hole on one or two anions beside a cation's vacancy, and a functional without exact exchange tends to spread it. So such a vacancy's empty levels may lie much deeper in the gap, and nothing here shows that it is a shallow acceptor.", "A learned potential (PET-OMat) gave DFT its first guesses. It also pushed the atoms around this vacancy to look for other minima, and the lowest that it reached in that way led DFT to the form that counts. Such a search can miss a still lower one. From the undistorted crystal, DFT reached the same energy. 12 further starting structures for DFT had a new bond or two between the vacancy's anions. Those gave no clearly lower form. Also relaxed: Nb1 from a starting structure with bonded anions, 0.11 eV higher (its largest move is O's 1.86 Å and its shortest new contact is O–O at 1.34 Å); Nb2 from a pushed guess, 0.30 eV higher (its largest move is O's 1.80 Å and its shortest new contact is O–O at 1.34 Å); Nb1 from a starting structure with bonded anions, 0.49 eV higher (its largest move is O's 1.48 Å, its shortest new contact is O–O at 1.35 Å and its highest filled level lies about 0.8 eV above the valence band); Nb2 from a starting structure with bonded anions, 0.62 eV higher; Nb2 from a starting structure with bonded anions, 0.66 eV higher; Nb1 from a starting structure with bonded anions, 0.75 eV higher; Nb2 from a starting structure with bonded anions, 0.95 eV higher; Nb2 from the undistorted crystal, 1.17 eV higher; Nb2 from a starting structure with bonded anions, 1.36 eV higher; Nb1 from a starting structure with bonded anions, 1.85 eV higher; Nb2 from a starting structure with bonded anions, 1.91 eV higher."]}, "run_times": {"this_property": ["The learned potential PET-OMat, relaxations of a supercell with a vacancy (119 atoms, 2 defect positions): 4.7 min on 16 vCPUs (AMD EPYC).", "r²SCAN relaxation in a fixed cell, 4 runs (119 atoms, 6 k-points): from 6 s (9 steps) to 10 s (spin-polarised, 8 steps) on one H100 GPU, summing to 33 s.", "r²SCAN relaxation in a fixed cell, 29 runs (6 k-points): from 52 s (120 atoms, 6 steps) to 7.2 min (119 atoms, spin-polarised, 18 steps) on 16 vCPUs, summing to 1.8 h.", "r²SCAN single point, 5 runs: from 73 s (60 atoms, 12 k-points) to 8.8 min (119 atoms, 6 k-points, spin-polarised) on 4 vCPUs, summing to 24 min.", "r²SCAN single point, 5 runs (119 atoms, spin-polarised): from 5 s (6 k-points) to 7 s (16 k-points) on one H100 GPU, summing to 31 s.", "r²SCAN single point, 28 runs (119 atoms, spin-polarised): from 49 s (6 k-points) to 3.9 min (16 k-points) on 16 vCPUs, summing to 48 min.", "Together these used 44 vCPU-hours and 64 s of an H100.", "Its runs, timed or not, include those on the perfect crystal, but not any shared ones behind its element's energy."]}}